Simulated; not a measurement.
{"reaction": "Hf(tBu)(OMe)3 → HfH(OMe)3 + Me2C=CH2", "what": "β-Hydride elimination from tBu in (tert-butyl)trimethoxohafnium, in the gas", "ligands": {"tBu": "tert-butyl", "OMe": "methoxo"}, "about": "Each species is calculated as one uncharged molecule in vacuum, in its lowest form found, whatever its form in a real solid, liquid or vapour. Molecules are chosen to fill series, and some have never been made.", "series": ["β-Hydride elimination from tBu in M(tBu)(OMe)3, in the gas", "β-Hydride elimination from X in Hf(OMe)3X, in the gas", "β-Hydride elimination from tBu in Hf(tBu)Z3, in the gas"], "method": {"program": "The DFT code, in Gaussian basis sets, with all electrons and scalar relativity (X2C).", "structures": "Shapes, conformers and spins were searched with the learned potential OrbMol-v2. The lowest few of each spin were then relaxed in PBE0-D3(BJ), which also gave the harmonic vibrations. That used x2c-TZVPPall on C and H, and the energies' basis on other atoms.", "energies": "Single points on those structures, each with a search for lower electronic states, in x2c-TZVPPall (quadruple zeta from K on) with added diffuse functions, and with no counterpoise correction. Open shells are unrestricted, and so is a singlet where that lowers it. Each species has the spin that is lowest in ωB97M-V, which is the main method. ωB97M(2) is a double hybrid.", "CCSD(T)": "On restricted Hartree–Fock orbitals, in x2c-TZVPPall, plus MP2's change on going to x2c-QZVPPall with added diffuse functions. Hf to Hg instead have cc-pwCVTZ-PP and cc-pwCVQZ-PP, with core potentials. The valence is correlated, with any shells just under it, and the rest is frozen. It isn't extrapolated to a complete basis.", "thermal_terms": "An ideal gas at 1 bar, of rigid rotors with PBE0-D3(BJ)'s unscaled harmonic vibrations. The entropy of modes under about 100 cm⁻¹ is damped by Grimme's formula. Only one conformer counts, so entropies and free energies of floppy molecules are rough. All the methods share these terms, and the spin–orbit shift.", "charges_and_bond_orders": "Intrinsic charges and spin populations come from the DFT code's own form of intrinsic atomic orbitals, and bond orders are Wiberg–Mayer indices in similar orbitals.", "spin_orbit_coupling": "Its shift is that of self-consistent two-component PBE0, in a triple-zeta basis with spin–orbit core potentials on heavy atoms. A light degenerate radical has its first-order lowering instead, and a free F, Cl or Br atom has its hydride's shift plus that lowering (an atom's from the DFT code's built-in PBE atom)."}, "check_against_measurements": "This kind of step is unchecked, as the check had no such case. On 16 measured enthalpies of reductive elimination (of H2, CH4, SiH4 or a halogen, mostly from groups 13 and 14), ωB97M-V is off by a mean of 11 kJ/mol (3.7%), and passes the marks that were set beforehand.", "check_of_the_search": "Of 139 random reactions that were searched again, with 2.5 times the effort and other random starts, 0 of 263 species and 2 of 32 saddles came out over 4 kJ/mol lower. The largest fall in a barrier was 41 kJ/mol (13%). The reaction enthalpies moved by a mean of 0.1 kJ/mol (0.04%). That leaves out 1 whose repeat hadn't ended.", "products_less_reactants": {"enthalpy_at_298_K_kJ_per_mol": {"ωB97M-V": 88.3, "PBE0-D3(BJ)": 99.0, "r²SCAN-D4": 94.4, "ωB97M(2)": 94.0, "CCSD(T)": 91.1}, "agreement": "The 5 values agree on its sign. They span 11 kJ/mol, or 12% of ωB97M-V's.", "its_parts_kJ_per_mol": {"ωB97M-V electronic energy": 102.7, "spin–orbit shift": 0.1, "PBE0-D3(BJ) zero-point energy": -13.3, "heating to 298 K": -1.2}, "PBE0-D3(BJ)_entropy_at_298_K_J_per_mol_K": 167, "ωB97M-V_Gibbs_energy_at_1_bar_kJ_per_mol": {"298 K": 39, "500 K": 2, "700 K": -34}, "D3(BJ)_dispersion's_part_of_PBE0's_value_kJ_per_mol": 18.9}, "barrier": {"path": "One step, in the reactant's spin, in which a hydrogen moves from the ligand's β carbon to the centre, through a four-membered ring. No other mechanism was searched, and one may be faster.", "search": "It's the lowest found in 40 tries with the learned potential OrbMol-v2, refined in PBE0-D3(BJ). Only the potential's own saddle, which lies close by, was followed downhill to both sides.", "check_against_measurements": "This reaction counts as unchecked, as the check had too few cases like it. A check on 9 measured activation energies (of β-hydride elimination from alkyls of B, Al and Ga, and of the decay of SiH4, Si2H6 and GeH4) missed its marks, as only 5 gave a saddle in PBE0. With ωB97M-V added for such saddles, 9 of the same cases give one, and ωB97M-V is off by a mean of 10 kJ/mol (6.3%), and most on Si2H6, whose saddle lies under its products. Its changes between like molecules are 83% off, and too few are clear for a verdict.", "from_the_separate_reactants_to_the_saddle_without_tunnelling": {"enthalpy_at_298_K_kJ_per_mol": {"ωB97M-V": 150.6, "PBE0-D3(BJ)": 147.3, "r²SCAN-D4": 139.2, "ωB97M(2)": 153.4, "CCSD(T)": 154.0}, "agreement": "The 5 values agree on its sign. They span 15 kJ/mol, or 10% of ωB97M-V's.", "its_parts_kJ_per_mol": {"ωB97M-V electronic energy": 163.0, "spin–orbit shift": 0.1, "PBE0-D3(BJ) zero-point energy": -10.3, "heating to 298 K": -2.3}, "PBE0-D3(BJ)_entropy_at_298_K_J_per_mol_K": -2, "ωB97M-V_Gibbs_energy_at_1_bar_kJ_per_mol": {"298 K": 151, "500 K": 151, "700 K": 151}, "D3(BJ)_dispersion's_part_of_PBE0's_value_kJ_per_mol": -1.3}, "saddle_in_PBE0-D3(BJ)": {"imaginary_wavenumber_cm⁻¹": 488, "breaking": [{"bond": "C–H", "length_Å": 1.67, "order": 0.33}, {"bond": "Hf–C", "length_Å": 2.529, "order": 0.32}], "forming": [{"bond": "Hf–H", "length_Å": 1.9, "order": 0.47}], "moving_hydrogen's_intrinsic_charge_e": -0.2, "centre's_intrinsic_charge_e": 1.43, "atoms_Å": "Hf 0.000 0.000 0.000; C 2.666 0.103 1.880; C 2.493 -0.143 0.403; C 3.174 0.853 -0.499; C 2.202 -1.409 -0.074; H 3.734 0.110 2.131; H 2.183 -0.665 2.484; H 2.262 1.070 2.192; H 2.944 0.681 -1.552; H 4.263 0.785 -0.380; H 2.886 1.879 -0.264; H 2.090 -2.238 0.617; H 2.519 -1.707 -1.067; H 0.644 -1.680 -0.611; C 0.278 2.865 -1.602; O 0.293 1.666 -0.914; H 0.027 3.698 -0.935; H -0.461 2.844 -2.411; H 1.259 3.072 -2.044; C -2.482 -1.478 -1.463; O -1.657 -0.595 -0.786; H -1.930 -2.367 -1.790; H -3.307 -1.808 -0.821; H -2.916 -1.002 -2.349; C -0.969 0.273 3.116; O -0.399 0.061 1.873; H -0.390 -0.235 3.895; H -1.994 -0.112 3.150; H -0.998 1.341 3.361"}}, "rates": {"method": "Transition-state theory for this one path, with no tunnelling or recrossing. It's capped where the step or its reverse would outrun the collisions of hard spheres 5 Å across. It's the forward rate alone, in the high-pressure limit, so a small molecule at a reactor's pressure can be far slower, and a surface far faster. The rates aren't checked against measurements, and an error of 10 kJ/mol changes one 8-fold at 300 °C. The methods share their entropies, whose error can be tenfold too, and isn't in the spread.", "200 °C": {"log10_of_the_rate_per_s": {"ωB97M-V": -3.7, "PBE0-D3(BJ)": -3.3, "r²SCAN-D4": -2.4, "ωB97M(2)": -4.0, "CCSD(T)": -4.1}, "spread_across_methods_in_powers_of_ten": 1.6, "in_ωB97M-V": {"set_by": "the saddle", "ΔH_kJ_per_mol": 150, "log10_of_the_prefactor_of_exp(−ΔH/RT)_per_s": 12.9}}, "300 °C": {"log10_of_the_rate_per_s": {"ωB97M-V": -0.7, "PBE0-D3(BJ)": -0.4, "r²SCAN-D4": 0.4, "ωB97M(2)": -0.9, "CCSD(T)": -1.0}, "spread_across_methods_in_powers_of_ten": 1.3, "in_ωB97M-V": {"set_by": "the saddle", "ΔH_kJ_per_mol": 149, "log10_of_the_prefactor_of_exp(−ΔH/RT)_per_s": 12.9}}, "400 °C": {"log10_of_the_rate_per_s": {"ωB97M-V": 1.4, "PBE0-D3(BJ)": 1.7, "r²SCAN-D4": 2.3, "ωB97M(2)": 1.2, "CCSD(T)": 1.2}, "spread_across_methods_in_powers_of_ten": 1.1, "in_ωB97M-V": {"set_by": "the saddle", "ΔH_kJ_per_mol": 149, "log10_of_the_prefactor_of_exp(−ΔH/RT)_per_s": 13.0}}}, "species": [{"species": "Hf(tBu)(OMe)3", "name": "(tert-butyl)trimethoxohafnium", "formula": "C7H18HfO3", "spin": "singlet", "starts_relaxed": {"by the learned potential": 32, "by DFT, until clearly higher": 1}, "in_PBE0-D3(BJ)": {"bonds_to_the_centre": [{"ligand": "tBu", "count": 1, "distances_Å": {"Hf–C": 2.235}, "bond_order": 0.75, "relaxed_force_constant_N_per_m": 180, "ligand's_intrinsic_charge_e": -0.38}, {"ligand": "OMe", "count": 3, "distances_Å": {"Hf–O": 1.912}, "bond_order": 1.0, "relaxed_force_constant_N_per_m": 403, "ligand's_intrinsic_charge_e": -0.37}], "angles_degrees": {"C–Hf–O": [104], "O–Hf–O": [114]}, "centre's_charge_e": {"intrinsic": 1.5, "Bader": 2.54}, "dipole_moment_D": 1.96, "highest_filled_level_eV": -6.03, "orbital_gap_eV": 5.68, "zero_point_energy_kJ_per_mol": 638.9, "entropy_at_298_K_J_per_mol_K": 593, "strongest_harmonic_infrared_bands_[cm⁻¹,km/mol]": [[1225, 1137], [1267, 177], [2975, 269], [3007, 358], [3074, 221]], "atoms_Å": "Hf 0.000 0.000 0.000; C 2.881 0.380 1.062; C 2.155 -0.581 0.126; C 2.779 -0.511 -1.264; C 2.266 -2.003 0.666; H 3.947 0.115 1.142; H 2.469 0.358 2.075; H 2.835 1.414 0.707; H 2.293 -1.194 -1.968; H 3.844 -0.791 -1.228; H 2.728 0.496 -1.689; H 3.321 -2.311 0.737; H 1.763 -2.729 0.020; H 1.837 -2.097 1.668; C -0.030 3.078 -1.178; O 0.044 1.782 -0.691; H -0.328 3.776 -0.389; H -0.758 3.150 -1.993; H 0.943 3.397 -1.564; C -1.400 -2.167 -2.050; O -0.756 -1.292 -1.190; H -2.297 -2.586 -1.583; H -1.700 -1.659 -2.972; H -0.739 -2.997 -2.318; C -1.161 -0.205 3.077; O -0.615 -0.133 1.806; H -1.837 -1.062 3.165; H -1.727 0.702 3.312; H -0.372 -0.317 3.827"}}, {"species": "HfH(OMe)3", "name": "hydridotrimethoxohafnium", "formula": "C3H10HfO3", "spin": "singlet", "starts_relaxed": {"by the learned potential": 32, "by DFT, until clearly higher": 1}, "in_PBE0-D3(BJ)": {"bonds_to_the_centre": [{"ligand": "H", "count": 1, "distances_Å": {"Hf–H": 1.851}, "bond_order": 0.82, "relaxed_force_constant_N_per_m": 164, "ligand's_intrinsic_charge_e": -0.36}, {"ligand": "OMe", "count": 3, "distances_Å": {"Hf–O": 1.904}, "bond_order": 1.02, "relaxed_force_constant_N_per_m": 418, "ligand's_intrinsic_charge_e": -0.36}], "angles_degrees": {"H–Hf–O": [105], "O–Hf–O": [113]}, "centre's_charge_e": {"intrinsic": 1.45, "Bader": 2.54}, "dipole_moment_D": 2.69, "highest_filled_level_eV": -7.58, "orbital_gap_eV": 7.27, "zero_point_energy_kJ_per_mol": 342.3, "entropy_at_298_K_J_per_mol_K": 470, "strongest_harmonic_infrared_bands_[cm⁻¹,km/mol]": [[576, 304], [1221, 1328], [1696, 309], [3013, 320], [3082, 204]], "atoms_Å": "Hf 0.000 0.000 0.000; H -0.645 -1.471 -0.921; C 1.922 -1.091 2.434; O 1.100 -0.710 1.383; H 2.919 -0.651 2.329; H 1.503 -0.771 3.393; H 2.029 -2.180 2.454; C -2.576 1.659 1.191; O -1.543 0.902 0.658; H -2.684 2.606 0.652; H -2.390 1.884 2.247; H -3.521 1.114 1.119; C 1.710 1.853 -2.109; O 0.972 1.016 -1.285; H 2.730 1.973 -1.730; H 1.768 1.435 -3.118; H 1.248 2.843 -2.174"}}, {"species": "Me2C=CH2", "name": "isobutene", "formula": "C4H8", "smiles": "C=C(C)C", "spin": "singlet"}], "run_times": ["search over shapes, conformers and spins, with the learned potential OrbMol-v2, 3 runs (12 to 29 atoms): 18 to 194 s each on 4 vCPUs (AMD EPYC, Intel Xeon).", "PBE0-D3(BJ) relaxations and vibrations, in the DFT code (29 atoms): 349 s on 16 vCPUs (AMD EPYC).", "single points in four functionals, with PBE0's charges and bond orders, in the DFT code, 2 runs (29 atoms): 201 to 219 s each on 16 vCPUs (AMD EPYC).", "PBE0-D3(BJ) relaxations and vibrations, in the DFT code (17 atoms): 128 s on 8 vCPUs (AMD EPYC).", "single points in four functionals, with PBE0's charges and bond orders, in the DFT code (17 atoms): 82 s on 8 vCPUs (AMD EPYC).", "PBE0-D3(BJ) relaxations and vibrations, in the DFT code (12 atoms): 16 s on 4 vCPUs (AMD EPYC).", "single points in four functionals, with PBE0's charges and bond orders, in the DFT code (12 atoms): 53 s on 4 vCPUs (AMD EPYC).", "PBE0 single points without and with spin–orbit coupling, in the DFT code, 3 runs (17 to 29 atoms): 7 to 37 s each on 8 vCPUs (AMD EPYC).", "CCSD(T) in a triple-zeta basis, and MP2 in a quadruple-zeta one, in the DFT code, 2 runs (29 atoms): 62 to 65 s each on one H200.", "CCSD(T) in a triple-zeta basis, and MP2 in a quadruple-zeta one, in the DFT code (17 atoms): 307 s on 16 vCPUs (AMD EPYC).", "PBE0 single points without and with spin–orbit coupling, in the DFT code (12 atoms): 4 s on 4 vCPUs (AMD EPYC).", "CCSD(T) in a triple-zeta basis, and MP2 in a quadruple-zeta one, in the DFT code (12 atoms): 16 s on 8 vCPUs (AMD EPYC).", "search for the saddle point, with the learned potential OrbMol-v2 (29 atoms): 896 s on 4 vCPUs (AMD EPYC).", "PBE0-D3(BJ) saddle search and vibrations, in the DFT code (29 atoms): 309 s on 16 vCPUs (AMD EPYC)."]}